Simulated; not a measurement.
{"formula": "LiCaYS3", "space_group": "C2/m", "property": "electric field gradients and quadrupole couplings", "method": {"name": "r²SCAN", "program": "dft", "known_error": "In our tests on 74 crystals, 83 quadrupole couplings of various elements lay typically 10% from the measured ones, and within 25% four times in five, though small ones can be far off."}, "notes": ["The gradients are for atoms at rest. Vzz is the tensor's principal value of largest size. A coupling is the size of eQVzz/h, for the isotope's tabulated quadrupole moment Q (Stone, IAEA, INDC(NDS)-0833, 2021). A site's number counts its element's sites in the structure's order.", "The remaining notes are on the crystal's structure and ground state.", "The gap in r²SCAN is typically 20 to 30% too narrow, by our tests."], "values": {"sites": {"Li": {"Vzz_1e21_V_per_m2": -0.137, "asymmetry": 0.4, "Vzz_axis": "along c (towards a neighbouring S)", "isotope": "7Li", "quadrupole_coupling_size_MHz": 0.133, "highest_NQR_line_MHz": 0.068}, "Ca": {"Vzz_1e21_V_per_m2": 1.38, "asymmetry": 0.61, "isotope": "43Ca", "quadrupole_coupling_size_MHz": 1.36, "highest_NQR_line_MHz": 0.28}, "Y": {"Vzz_1e21_V_per_m2": 0.41, "asymmetry": 0.47}, "S1": {"Vzz_1e21_V_per_m2": 1.17, "asymmetry": 0.37, "isotope": "33S", "quadrupole_coupling_size_MHz": 1.97, "highest_NQR_line_MHz": 1.01}, "S2": {"Vzz_1e21_V_per_m2": 0.95, "asymmetry": 0.14, "isotope": "33S", "quadrupole_coupling_size_MHz": 1.6, "highest_NQR_line_MHz": 0.803}, "S3": {"Vzz_1e21_V_per_m2": -1.01, "asymmetry": 0.19, "isotope": "33S", "quadrupole_coupling_size_MHz": 1.7, "highest_NQR_line_MHz": 0.855}, "S4": {"Vzz_1e21_V_per_m2": 0.22, "asymmetry": 0.1, "isotope": "33S", "quadrupole_coupling_size_MHz": 0.368, "highest_NQR_line_MHz": 0.184}}}, "structure": {"cell": {"a": 16.785, "b": 3.868, "c": 8.095, "beta": 104.28}, "sites": [["Li", "4i", -0.0011, 0, 0.7], ["Ca", "4i", 0.3692, 0, 0.9359], ["Y", "4i", 0.3339, 0, 0.4063], ["S", "2a", 0, 0, 0], ["S", "2d", 0, 0.5, 0.5], ["S", "4i", 0.1664, 0, 0.352], ["S", "4i", 0.1766, 0, 0.8291]], "relaxed_in": "r²SCAN", "starting_structure": "a calculated one from the Open Quantum Materials Database"}, "ground_state": {"method": "r²SCAN", "program": "dft", "energy_above_hull_meV_per_atom": 40, "magnetic_order": "none"}, "run_times": {"this_property": ["r²SCAN single point with electric field gradients (12 atoms, 160 k-points): 30 s on 4 vCPUs (Intel Xeon)."]}}